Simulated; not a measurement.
{"material": "Hf0.5Zr0.5O2, as a (011) film at -3% biaxial strain", "wanted": "its permittivity, stiffness and piezoelectric constants", "series": ["Hf0.5Zr0.5O2, in a cell of 32 formula units, as a film at -3% strain: the film's plane changes", "Hf0.5Zr0.5O2, in a cell of 32 formula units, as a (011) film: the strain changes", "Fluorite oxides, in a cell of 32 formula units, as a (011) film at -3% strain: the host changes"], "method": "Plane-wave PAW DFT in our DFT code, at 0 K, in a neutral periodic cell of 32 formula units, Hf16Zr16O64, with a smooth cutoff centred at 570 eV (510 in HSE06). Structures were searched with the learned potential PET-MAD, and relaxed on the forces of r²SCAN+rVV10. The cations are in one fixed quasi-random arrangement. The film is a bulk cell with no surfaces, whose plane is held at this strain from the same composition's stress-free polar phase (positive is tensile). It can stretch and shear out of that plane. The other phases are clamped to that plane, each in the lowest of the orientations that fit it best. One that wasn't found may last in an orientation that fits less well. Values in r²SCAN, PBEsol and LDA are each relaxed again in that functional, on its own lattice. Gaps are between the last filled and the first empty level on four k-points that include Γ, after a search for lower electronic states, and HSE06's are on the r²SCAN+rVV10 structures. Optical permittivities and Born charges are by perturbation theory, on k-points that our DFT code refines. The ions' harmonic response, the stiffness and the Berry phases are by finite differences on the k-point (¼, ¼, ¼).", "definitions": "Permittivities are relative and at fixed strain, stiffnesses are at fixed field, and piezoelectric constants are the proper ones. All are those of one domain, with no part from moving walls, hopping defects or a change of phase. Axes 1, 2 and 3 are x, y and z, which lie along or near each cell's a, b and c. In the polar phase a is the long axis, and c points along the polarisation as counted from the fluorite structure. The tetragonal phase has a cell like the fluorite's, and its fourfold axis is that of its largest shift, which is usually a. d33f is along the normal of the film, with the plane across it clamped. A mean is a third of the trace. Stiffnesses are the slopes of the stress in the strained state, and C13 is that of σ3. The effective polar frequency is that at which one vibration with all the Born charges' strength would give the ions' part of the permittivity. The shifts are means along axis 3, for a field or a strain along it, and linearity is tested only there. Coordinations are Hoppe's effective ones.", "known_errors": ["Mean errors of r²SCAN+rVV10 against measurements at room temperature, with marks that were set beforehand: monoclinic and polar fluorites' static permittivity, 17% on 4 values (mark 25%); bulk yttria-stabilised zirconia's static permittivity, 21% on 4 values (mark 20%) and 44% on 1 change with doping, which misses; doped tetragonal and cubic films' static permittivity, 41% on 6 values (mark 25%), which misses; yttria-stabilised zirconia's optical permittivity, 9% on 1 value (mark 10%).", "For HfO2 and its alloys alone, the sizes were off by these amounts: static permittivity −31 to +145% (8 values).", "For ZrO2 and its alloys alone, the sizes were off by these amounts: static permittivity −11 to +27% (6 values); optical permittivity +9% (1 value).", "Laboratories differ by up to about half on these permittivities. Stiffnesses, piezoelectric constants, strained films and uncompensated vacancies weren't checked against measurements.", "Against denser k-meshes, in one or two doped cells, the semilocal permittivities, stiffnesses and e33 moved by 0.2% at most, and the shears' e by under 2%, but the one k-point splits tetragonal HfO2's two equal principal values by up to 6%.", "In 16 polar cells VASP, along our DFT code's patterns of shifts, differed on average by 2.9% in the ions' part of ε33, 3.7% in e33 and 0.6% in C33.", "In 3 doped hafnias, the standard deviation between two or three quasi-random arrangements was 0 to 2% in the monoclinic phase's mean static permittivity, 1 to 5% in the polar one's, 18 to 39% in the tetragonal one's and 7 to 43% in e33.", "In 5 doped zirconias, the standard deviation between two or three quasi-random arrangements was 0 to 1% in the monoclinic phase's mean static permittivity, 1 to 10% in the polar one's, 2 to 7% in the tetragonal one's and 3 to 32% in e33."], "doubts": ["Some of these results are doubtful; see the notes after them."], "phases": {"polar orthorhombic (Pca2₁)": {"mean_static_permittivity": {"r²SCAN+rVV10": 22.0, "r²SCAN": 22.6, "PBEsol": 23.3, "LDA": 22.3}, "static_permittivity_normal_to_the_film": {"r²SCAN+rVV10": 23.8, "r²SCAN": 24.5, "PBEsol": 25.1, "LDA": 23.7}, "static_permittivity_11_22_33": {"r²SCAN+rVV10": [18.3, 23.7, 24.0], "r²SCAN": [18.8, 24.6, 24.3], "PBEsol": [19.5, 25.7, 24.8], "LDA": [18.6, 24.4, 24.0]}, "mean_optical_permittivity": {"r²SCAN+rVV10": 4.92, "r²SCAN": 4.9, "PBEsol": 5.35, "LDA": 5.35}, "e33_C_per_m2": {"r²SCAN+rVV10": -1.84, "r²SCAN": -1.52, "PBEsol": -1.73, "LDA": -2.1}, "e31_C_per_m2": {"r²SCAN+rVV10": -0.8, "r²SCAN": -0.84, "PBEsol": -0.71, "LDA": -0.6}, "e32_C_per_m2": {"r²SCAN+rVV10": -1.44, "r²SCAN": -1.37, "PBEsol": -1.35, "LDA": -1.39}, "e15_C_per_m2": {"r²SCAN+rVV10": 0.05, "r²SCAN": 0.04, "PBEsol": 0.05, "LDA": 0.08}, "e24_C_per_m2": {"r²SCAN+rVV10": 0.98, "r²SCAN": 1.02, "PBEsol": 1.06, "LDA": 1.09}, "d33f_pm_per_V": {"r²SCAN+rVV10": -0.99, "r²SCAN": -0.5, "PBEsol": -0.65, "LDA": -1.23}, "C11_C22_C33_GPa": {"r²SCAN+rVV10": [471, 452, 410], "r²SCAN": [461, 451, 421], "PBEsol": [451, 434, 397], "LDA": [479, 455, 404]}, "C23_C13_C12_GPa": {"r²SCAN+rVV10": [152, 153, 199], "r²SCAN": [153, 150, 191], "PBEsol": [150, 152, 193], "LDA": [159, 166, 211]}, "C44_C55_C66_GPa": {"r²SCAN+rVV10": [88, 105, 150], "r²SCAN": [86, 101, 145], "PBEsol": [80, 97, 141], "LDA": [84, 104, 150]}, "gap_eV": {"r²SCAN+rVV10": 4.51, "r²SCAN": 4.51, "PBEsol": 3.95, "LDA": 3.96, "HSE06": 5.65}, "lattice_constants_A": {"r²SCAN+rVV10": [5.093, 5.054, 5.054], "r²SCAN": [5.109, 5.064, 5.068], "PBEsol": [5.085, 5.05, 5.05], "LDA": [5.042, 5.014, 5.009]}, "what_explains_them_in_r²SCAN+rVV10": {"angles_deg": [86.6, 90.0, 90.0], "volume_per_cation_site_A3": 32.46, "density_g_per_cm3": 8.535, "by_element": {"Hf": {"coordination": 6.8, "bond_A": 2.113, "bader_charge_e": 2.72, "mean_born_charge_e": 5.25, "shift_against_O_pm_per_MV_per_cm": 0.75, "shift_against_O_pm_per_percent_of_strain": -1.28}, "Zr": {"coordination": 6.8, "bond_A": 2.126, "bader_charge_e": 2.69, "mean_born_charge_e": 5.35, "shift_against_O_pm_per_MV_per_cm": 0.79, "shift_against_O_pm_per_percent_of_strain": -1.29}, "O": {"coordination": 3.4, "bond_A": 2.118, "bader_charge_e": -1.35, "mean_born_charge_e": -2.65}}, "mean_stress_in_the_plane_GPa": -12.2, "anions'_mean_polar_shift_A": 0.3, "effective_polar_frequency_per_cm": 323, "ions'_part_of_the_permittivity_33": {"linear": 19.2, "between fields of ±1 MV/cm": 19.2}, "with_the_ions_clamped": {"e33_C_per_m2": 0.67, "C33_GPa": 475}, "ions'_part_of_e33_C_per_m2": {"linear": -2.51, "between strains of ±0.5%": -2.52}}}, "tetragonal (P4₂/nmc)": {"orientation": "It has its fourfold axis at about 45° to the film's normal.", "mean_static_permittivity": {"r²SCAN+rVV10": 18.7, "r²SCAN": 19.1, "PBEsol": 19.5, "LDA": 18.5}, "static_permittivity_normal_to_the_film": {"r²SCAN+rVV10": 14.9, "r²SCAN": 15.0, "PBEsol": 15.6, "LDA": 15.2}, "static_permittivity's_principal_values": {"r²SCAN+rVV10": [13.8, 20.2, 22.1], "r²SCAN": [13.9, 20.6, 22.8], "PBEsol": [14.5, 20.9, 23.1], "LDA": [14.1, 19.8, 21.6]}, "mean_optical_permittivity": {"r²SCAN+rVV10": 4.68, "r²SCAN": 4.65, "PBEsol": 5.06, "LDA": 5.08}, "gap_eV": {"r²SCAN+rVV10": 4.74, "r²SCAN": 4.76, "PBEsol": 4.21, "LDA": 4.2, "HSE06": 5.89}, "lattice_constants_A": {"r²SCAN+rVV10": [5.093, 5.134, 5.376], "r²SCAN": [5.109, 5.147, 5.397], "PBEsol": [5.085, 5.133, 5.375], "LDA": [5.042, 5.093, 5.322]}, "share_of_Hf_and_Zr_with_eight_bonds_of_those_that_vacancies_allow": {"r²SCAN+rVV10": 0.0, "r²SCAN": 0.0, "PBEsol": 0.0, "LDA": 0.0}, "what_explains_them_in_r²SCAN+rVV10": {"angles_deg": [82.5, 90.0, 90.0], "volume_per_cation_site_A3": 34.84, "density_g_per_cm3": 7.953, "by_element": {"Hf": {"coordination": 6.3, "bond_A": 2.116, "bader_charge_e": 2.72, "mean_born_charge_e": 5.1, "shift_against_O_pm_per_MV_per_cm": 0.42}, "Zr": {"coordination": 6.5, "bond_A": 2.133, "bader_charge_e": 2.69, "mean_born_charge_e": 5.2, "shift_against_O_pm_per_MV_per_cm": 0.43}, "O": {"coordination": 3.3, "bond_A": 2.127, "bader_charge_e": -1.35, "mean_born_charge_e": -2.57}}, "mean_stress_in_the_plane_GPa": 0.6, "anions'_mean_tetragonal_shift_along_a_b_c_A": [0.01, 0.0, 0.39], "effective_polar_frequency_per_cm": 338, "ions'_part_of_the_permittivity_33": {"linear": 10.7, "between fields of ±1 MV/cm": 10.7}}}, "monoclinic (P2₁/c)": {"orientation": "It has its long axis (when stress-free) at about 45° to the film's normal, its twofold axis in the film's plane and the normal within its acute angle.", "mean_static_permittivity": {"r²SCAN+rVV10": 19.5, "r²SCAN": 20.0, "PBEsol": 20.5, "LDA": 19.3}, "static_permittivity_normal_to_the_film": {"r²SCAN+rVV10": 17.9, "r²SCAN": 18.2, "PBEsol": 18.9, "LDA": 18.0}, "static_permittivity's_principal_values": {"r²SCAN+rVV10": [15.7, 19.5, 23.3], "r²SCAN": [16.1, 20.1, 24.0], "PBEsol": [16.5, 20.3, 24.5], "LDA": [15.8, 19.2, 23.0]}, "mean_optical_permittivity": {"r²SCAN+rVV10": 4.7, "r²SCAN": 4.69, "PBEsol": 5.11, "LDA": 5.11}, "gap_eV": {"r²SCAN+rVV10": 4.51, "r²SCAN": 4.52, "PBEsol": 3.94, "LDA": 3.94, "HSE06": 5.62}, "lattice_constants_A": {"r²SCAN+rVV10": [5.093, 5.386, 5.155], "r²SCAN": [5.109, 5.399, 5.165], "PBEsol": [5.085, 5.379, 5.152], "LDA": [5.042, 5.336, 5.116]}, "what_explains_them_in_r²SCAN+rVV10": {"angles_deg": [82.2, 90.1, 90.0], "volume_per_cation_site_A3": 35.02, "density_g_per_cm3": 7.911, "by_element": {"Hf": {"coordination": 6.6, "bond_A": 2.125, "bader_charge_e": 2.73, "mean_born_charge_e": 5.2, "shift_against_O_pm_per_MV_per_cm": 0.69}, "Zr": {"coordination": 6.6, "bond_A": 2.136, "bader_charge_e": 2.69, "mean_born_charge_e": 5.27, "shift_against_O_pm_per_MV_per_cm": 0.72}, "O": {"coordination": 3.4, "bond_A": 2.133, "bader_charge_e": -1.35, "mean_born_charge_e": -2.62}}, "mean_stress_in_the_plane_GPa": 1.1, "effective_polar_frequency_per_cm": 335, "ions'_part_of_the_permittivity_33": {"linear": 18.1, "between fields of ±1 MV/cm": 18.1}}}}, "changes": {"from": "Hf0.5Zr0.5O2, as a (011) film at 0% biaxial strain", "the polar phase's static permittivity normal to the film": {"r²SCAN+rVV10": -0.5, "r²SCAN": -0.7, "PBEsol": -0.6, "LDA": -0.4, "methods_agree_on_the_sign": "yes"}, "the polar phase's e33, in C/m²": {"r²SCAN+rVV10": -0.33, "r²SCAN": -0.15, "PBEsol": -0.3, "LDA": -0.49, "methods_agree_on_the_sign": "yes"}, "the polar phase's d33 with its plane clamped, in pm/V": {"r²SCAN+rVV10": 0.91, "r²SCAN": 1.28, "PBEsol": 1.06, "LDA": 0.51, "methods_agree_on_the_sign": "yes"}, "the monoclinic phase's static permittivity normal to the film, with its long axis (when stress-free) at about 45° to the film's normal, its twofold axis in the film's plane and the normal within its acute angle": {"r²SCAN+rVV10": -1.9, "r²SCAN": -2.3, "PBEsol": -1.9, "LDA": -1.4, "methods_agree_on_the_sign": "yes"}}, "r²SCAN+rVV10_structure_of_the_polar_phase": {"cell_A": [[10.186, 0.0, 0.0], [-0.003, 10.104, 0.28], [-0.003, 0.327, 10.102]], "fractional_positions": {"Hf": "0.9857 0.9910 0.9983; 0.9857 0.9902 0.4986; 0.0168 0.7594 0.2525; 0.9857 0.4907 0.4980; 0.0160 0.2587 0.7515; 0.7337 0.7577 0.5016; 0.7338 0.2587 0.5020; 0.5163 0.7582 0.7514; 0.5160 0.7583 0.2515; 0.4854 0.4910 0.9983; 0.4857 0.4911 0.4984; 0.5161 0.2593 0.7519; 0.2647 0.9904 0.2481; 0.2340 0.7593 0.0022; 0.2340 0.7585 0.5014; 0.2337 0.2581 0.0011", "Zr": "0.0159 0.7585 0.7519; 0.9876 0.4919 0.9985; 0.0164 0.2576 0.2517; 0.7637 0.9924 0.7479; 0.7642 0.9911 0.2489; 0.7338 0.7583 0.0023; 0.7634 0.4917 0.7477; 0.7640 0.4924 0.2488; 0.7346 0.2588 0.0021; 0.4860 0.9917 0.9981; 0.4868 0.9909 0.4985; 0.5154 0.2587 0.2522; 0.2637 0.9918 0.7483; 0.2640 0.4922 0.7481; 0.2638 0.4929 0.2480; 0.2337 0.2580 0.5021", "O": "0.8700 0.8532 0.8739; 0.8800 0.8514 0.6226; 0.8708 0.8506 0.3743; 0.8815 0.8518 0.1242; 0.9344 0.5851 0.8143; 0.8174 0.5852 0.5634; 0.9354 0.5859 0.3151; 0.8168 0.5852 0.0641; 0.8703 0.3515 0.8724; 0.8802 0.3506 0.6228; 0.8696 0.3520 0.3743; 0.8808 0.3524 0.1235; 0.9346 0.0859 0.8153; 0.8165 0.0851 0.5631; 0.9352 0.0839 0.3154; 0.8164 0.0844 0.0645; 0.6171 0.8922 0.8726; 0.6325 0.8906 0.6232; 0.6182 0.8910 0.3736; 0.6315 0.8921 0.1238; 0.6861 0.6596 0.8198; 0.5657 0.6568 0.5715; 0.6864 0.6602 0.3207; 0.5642 0.6575 0.0719; 0.6170 0.3931 0.8735; 0.6317 0.3918 0.6231; 0.6180 0.3930 0.3747; 0.6315 0.3936 0.1232; 0.6854 0.1597 0.8196; 0.5647 0.1587 0.5715; 0.6866 0.1593 0.3215; 0.5647 0.1587 0.0705; 0.3698 0.8506 0.8732; 0.3803 0.8499 0.6231; 0.3699 0.8507 0.3729; 0.3796 0.8510 0.1238; 0.4346 0.5855 0.8154; 0.3173 0.5856 0.5639; 0.4352 0.5856 0.3156; 0.3170 0.5862 0.0638; 0.3702 0.3513 0.8736; 0.3809 0.3519 0.6236; 0.3698 0.3530 0.3737; 0.3802 0.3519 0.1223; 0.4341 0.0858 0.8139; 0.3162 0.0842 0.5635; 0.4347 0.0837 0.3135; 0.3156 0.0853 0.0650; 0.1180 0.8932 0.8746; 0.1321 0.8920 0.6226; 0.1186 0.8937 0.3737; 0.1322 0.8936 0.1238; 0.1858 0.6587 0.8231; 0.0661 0.6572 0.5699; 0.1869 0.6609 0.3205; 0.0654 0.6593 0.0728; 0.1180 0.3915 0.8729; 0.1309 0.3925 0.6230; 0.1176 0.3934 0.3733; 0.1335 0.3915 0.1226; 0.1866 0.1603 0.8191; 0.0641 0.1571 0.5709; 0.1872 0.1585 0.3184; 0.0640 0.1587 0.0676"}}, "notes_on_the_results": {"doubts": ["In every method the tetragonal cell has distorted with the cell's own period, and only 0% of the Hf and Zr that could have eight bonds keep them. That can halve its permittivity."]}, "run_times": ["one phase's search with PET-MAD, and its r²SCAN+rVV10 relaxations in our DFT code, 3 runs (96 atoms): 60 to 85 s each on 4 vCPUs (AMD EPYC).", "one phase's r²SCAN+rVV10 relaxations in our DFT code as a clamped film, with starts and steps from PET-MAD, 3 runs (96 atoms): 49 to 175 s each on 8 vCPUs (Intel Xeon).", "r²SCAN+rVV10 relaxations and responses to fields and strains, for 3 phases, in our DFT code (96 atoms): 2,980 s on 16 vCPUs (AMD EPYC).", "the phases relaxed again in r²SCAN, in our DFT code, with steps from PET-MAD (96 atoms): 258 s on 8 vCPUs (Intel Xeon).", "r²SCAN relaxations and responses to fields and strains, for 3 phases, in our DFT code (96 atoms): 3,274 s on 16 vCPUs (AMD EPYC 9755).", "the phases relaxed again in PBEsol, in our DFT code, with steps from PET-MAD (96 atoms): 147 s on 8 vCPUs (Intel Xeon).", "PBEsol relaxations and responses to fields and strains, for 3 phases, in our DFT code (96 atoms): 1,237 s on 16 vCPUs (AMD EPYC).", "the phases relaxed again in LDA, in our DFT code, with steps from PET-MAD (96 atoms): 398 s on 8 vCPUs (Intel Xeon).", "LDA relaxations and responses to fields and strains, for 3 phases, in our DFT code (96 atoms): 962 s on 16 vCPUs (AMD EPYC).", "HSE06 single points in our DFT code, with a search for lower electronic states (96 atoms): 946 s on 16 vCPUs (AMD EPYC)."]}